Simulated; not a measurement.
{"formula": "SrSnI4", "space_group": "C2/m", "property": "electric field gradients and quadrupole couplings", "method": {"name": "r²SCAN+rVV10", "program": "dft", "known_error": "In our tests on 74 crystals, 83 quadrupole couplings of various elements lay typically 10% from the measured ones, and within 25% four times in five, though small ones can be far off."}, "notes": ["The gradients are for atoms at rest. Vzz is the tensor's principal value of largest size. A coupling is the size of eQVzz/h, for the isotope's tabulated quadrupole moment Q (Stone, IAEA, INDC(NDS)-0833, 2021). A site's number counts its element's sites in the structure's order.", "Spin–orbit coupling is left out, which can move the gradients at and beside Sn and I. In our tests it moved some heavy elements' by next to nothing, and Bi's in Bi₂Se₃ by over half.", "The remaining notes are on the crystal's structure and ground state.", "The gap of a halide in r²SCAN+rVV10 is typically 25 to 35% too narrow, by our tests.", "With spin–orbit coupling a gap in r²SCAN+rVV10 is usually too narrow, so it needn't be nearer the real one than the gap without."], "structure": {"cell": {"a": 16.067, "b": 4.606, "c": 8.037, "beta": 119.8}, "sites": [["Sr", "2a", 0, 0, 0], ["Sn", "2d", 0, 0.5, 0.5], ["I", "4i", 0.1304, 0, 0.7898], ["I", "4i", 0.3692, 0, 0.6946]], "relaxed_in": "r²SCAN+rVV10", "starting_structure": "a calculated one, made by putting other elements into a structure from the Materials Project or the Crystallography Open Database and relaxing it with the learned potential PET-OMat"}, "values": {"sites": {"Sr": {"Vzz_1e21_V_per_m2": 1.1, "asymmetry": 0.48, "isotope": "87Sr", "quadrupole_coupling_size_MHz": 8.09, "highest_NQR_line_MHz": 1.32}, "Sn": {"Vzz_1e21_V_per_m2": 0.97, "asymmetry": 0.45}, "I1": {"Vzz_1e21_V_per_m2": -14.4, "asymmetry": 0.19, "Vzz_axis": "towards a neighbouring Sr", "isotope": "127I", "quadrupole_coupling_size_MHz": 240, "highest_NQR_line_MHz": 71.5}, "I2": {"Vzz_1e21_V_per_m2": 14.5, "asymmetry": 0.03, "Vzz_axis": "towards a neighbouring Sn", "isotope": "127I", "quadrupole_coupling_size_MHz": 242, "highest_NQR_line_MHz": 72.5}}}, "ground_state": {"method": "r²SCAN+rVV10", "program": "dft", "energy_above_hull_meV_per_atom": 10, "magnetic_order": "none"}, "notes_on_the_results": {"notes": ["By Löwdin's projections, I1's p orbital along the axis of Vzz holds 1.84 electrons, and the two across it 1.72 each on average; I2's p orbital along the axis of Vzz holds 1.68 electrons, and the two across it 1.81 each on average. These counts move charge from anions to cations, so they compare only between sites with like neighbours, and to about 0.03 electron. In our tests an imbalance of under 0.2 electron followed the gradient poorly."]}, "run_times": {"this_property": ["r²SCAN+rVV10 single point with electric field gradients (6 atoms, 144 k-points): 39 s on 4 vCPUs (Intel Xeon).", "r²SCAN+rVV10 single point (6 atoms, 144 k-points): 50 s on 4 vCPUs (Intel Xeon).", "Together these used 5.9 vCPU-minutes."]}}